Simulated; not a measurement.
{"formula": "ThOSe", "space_group": "P4/nmm", "property": "point defect", "of": {"defect": "Th vacancy"}, "method": {"name": "HSE06 supercell at one k-point, with the atoms held where r²SCAN left them after a search in PBEsol, and corrected for its size", "program": "VASP 6.6.1, with our DFT code for the band gap and the permittivities, and pydefect 0.10.1 for the correction"}, "notes": ["Charges from +2 to −4 were calculated, in a supercell of 48 atoms whose images lie 10.7 Å apart. There, at one mean-value k-point, away from Γ, VASP relaxed 34 defect structures with PBEsol, and then, with r²SCAN, the best at each charge that the defect held. A relaxation stops, often at its first step in the second functional, once it is predicted to gain under 4 meV more in the first or 8 meV in the second, and that gain is counted. One that runs out of steps may have up to 50 meV left. The size correction (after Kumagai and Oba) uses a static permittivity of 22 to 26 by axis.", "At a charge of −2 or above, the vacancy's holes can bond the anions around it in many ways. So further starting structures brought those anions together, or moved one towards the empty site. The most promising new structures, if any, were also relaxed in r²SCAN, and count where it finds them clearly lower. A still lower one isn't ruled out. Much of the conduction-band bottom lies on Th, whose 5f levels r²SCAN misplaces, so the defect's levels are less sure than usual.", "Only the nearest neighbours are listed, so longer bonds may be left out.", "The remaining notes are on the crystal's structure and ground state.", "The gap in r²SCAN is typically 20 to 30% too narrow, by our tests.", "With spin–orbit coupling a gap in r²SCAN is usually too narrow, so it needn't be nearer the real one than the gap without."], "values": {"host_band_gap_eV": 1.61, "stable_charges": null, "transition_levels": [{"charges": "+2/0", "above_valence_band_eV": null, "below_conduction_band_eV": null}, {"charges": "0/-4", "above_valence_band_eV": null, "below_conduction_band_eV": null}]}, "structure": {"origin_choice": 2, "cell": {"a": 4.038, "c": 7.071}, "sites": [["Th", "2c", 0.25, 0.25, 0.1876], ["O", "2a", 0.75, 0.25, 0], ["Se", "2c", 0.25, 0.25, 0.6384]], "relaxed_in": "r²SCAN", "starting_structure": "a measured one from the Crystallography Open Database"}, "ground_state": {"method": "r²SCAN", "program": "our DFT code", "energy_above_hull_meV_per_atom": 0, "magnetic_order": "none"}, "notes_on_the_results": {"notes": ["VASP then ran HSE06 on six of the defect's structures and on the perfect cell, with the atoms held. Those are the states that were stable in r²SCAN or might become so, and the hybrid hasn't tested any other charge. The valence-band top is the perfect cell's highest level, moved by r²SCAN's step from its k-point to the true top, and the gap of 1.6 eV is HSE06's by our DFT code. These values leave out spin–orbit coupling, which narrows the ground state's gap by 0.20 eV.", "As the Fermi level rises through the gap, the defect's charge seems to go from +2 to 0, then −4. (+2/0) isn't settled: at a charge of +1, its electron might trap itself in so polar a crystal, and no distortion that would trap it was calculated. Whatever that state's energy, the charges +2 and 0 cross 0.02 eV above the valence-band top and 1.59 eV below the conduction-band bottom. The charge of 0 may not be stable at all, since the state at a charge of +1 may lie lower. (0/−4) isn't settled: at a charge of −1, its hole might trap itself in so polar a crystal, and no distortion that would trap it was calculated. The charge of 0 may not be stable at all, since the state at a charge of −1 may lie lower.", "Counting from the valence-band top, the study from r²SCAN's energies, in the same gap, has (0/−4) unsettled at 0.54 eV.", "At a charge of −4, its 4 nearest O (at first 2.42 Å away) move about 0.25 Å outwards. At a charge of 0, one Se atom nearby moves 2.3 Å towards the site, and then has 2 Se at 2.37 to 2.40 Å and 1 O at 2.69 Å. At a charge of +2, one Se atom nearby moves 1.8 Å towards the site, and then has 4 Se at 2.49 to 2.90 Å, and 5 atoms have between them formed 4 Se–Se bonds of 2.39 to 2.84 Å.", "These further numbers aren't settled. By HSE06's own states, at +2, 0, −1, −2, −3 and −4, (−1/−2) lies 0.04 eV inside the valence band, and (0/−4) lies 0.61 eV above the valence-band top."], "on_the_method": {"known_error": "This sort of defect wasn't checked systematically, but donors' levels deeper than 0.1 eV were 0.3 eV from measured ones on average, and anion vacancies' 0.5 eV."}}, "run_times": {"this_property": ["Our DFT code, r²SCAN single point (6 atoms, 72 k-points): 6 s on 4 vCPUs (AMD EPYC).", "Our DFT code, HSE06 single point (6 atoms, 128 k-points): 35 s on 16 vCPUs (AMD EPYC).", "Our DFT code, r²SCAN single point with band energies (6 atoms, 144 k-points, bands at 4 k-points): 7 s on 4 vCPUs (AMD EPYC).", "Our DFT code, r²SCAN DFPT Γ-point phonons, permittivity and Born charges with their ground state (6 atoms, 192 k-points, further k-points of its own for the field's response): 34 s on 16 vCPUs (AMD EPYC).", "pydefect, finite-size charge corrections, 43 runs: 2 to 3 s each on 4 vCPUs, summing to 1.7 min.", "Its runs, timed or not, include those on the perfect crystal, and the semilocal search for the defect's structures."]}}